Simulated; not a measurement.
{"formula": "PdAu8Al2", "space_group": "C2/m", "property": "Bader charges", "method": {"name": "r²SCAN, with Bader's analysis of the density", "program": "our DFT code", "known_error": "In our tests on over 100 crystals, our DFT code's and VASP's mean charges of an element differed by 0.01 e in the median, and by about 0.3 e at most, in perchlorates, where our DFT code's match a calculation with all the electrons."}, "notes": ["Sites are numbered by element in the order of the structure's list, and are given only where an element's atoms differ by 0.05 e or more.", "A Bader charge is not an oxidation state: in a salt it's usually smaller, and in an alloy it also counts how the atoms share the space.", "Our own script averages the atoms' charges, and gives any maximum of the density on a bond between two like atoms of a non-metal or metalloid to those atoms.", "Electrons between the atoms, as in an electride, count as an atom's unless the density has a maximum there.", "The values leave out spin–orbit coupling."], "structure": {"cell": {"a": 14.27, "b": 4.133, "c": 6.614, "beta": 109.54}, "sites": [["Pd", "2a", 0, 0, 0], ["Au", "4i", 0.1059, 0, 0.4625], ["Au", "4i", 0.179, 0, 0.9232], ["Au", "4i", 0.3518, 0, 0.7862], ["Au", "4i", 0.4555, 0, 0.2711], ["Al", "4i", 0.2786, 0, 0.3426]], "relaxed_in": "r²SCAN", "starting_structure": "a calculated one from the Alexandria database"}, "values": {"mean_charges_e": {"Pd": 0.03, "Au": -0.49, "Al": 1.95}, "charges_of_unlike_sites_e": {"Au1": -0.65, "Au2": -0.44, "Au3": -0.62, "Au4": -0.26}, "mean_basin_volumes_Å3": {"Pd": 15.9, "Au": 19.4, "Al": 6.4}}, "ground_state": {"method": "r²SCAN", "program": "our DFT code", "energy_above_hull_meV_per_atom": 66, "magnetic_order": "none"}, "run_times": {"this_property": ["Our DFT code, r²SCAN single point with Bader charges (11 atoms, 512 k-points): 33 s on 16 vCPUs (Intel Xeon)."]}}